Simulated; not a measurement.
{"formula": "Bi3PS3", "space_group": "P2_1/m", "property": "electronic permittivity and Born charges", "method": {"name": "HSE06 perturbation theory, with the ions held, on the structure from r²SCAN+rVV10", "program": "dft", "known_error": "In our tests of HSE06 on 19 crystals without moments, the electronic permittivity was typically 2% from the measured one, and at worst 35% too low."}, "notes": ["The remaining notes are on the crystal's structure and ground state.", "Without spin–orbit coupling, the gap in r²SCAN+rVV10 of a compound of Pb, Bi or Po can be far wider than the real one, as it is in PbTe and Bi₂Te₃.", "With spin–orbit coupling a gap in r²SCAN+rVV10 is usually too narrow, so it needn't be nearer the real one than the gap without."], "caution": "Some of these results are doubtful; see the notes after them.", "values": {"electronic_permittivity": null, "refractive_index": null, "principal_refractive_indices": null, "birefringence": null, "reflectance_below_the_gap": null, "electronic_polarisability_Å3_per_formula_unit": null, "electronic_permittivity_tensor": null, "born_charges_e": null}, "structure": {"cell": {"a": 8.073, "b": 4.076, "c": 11.437, "beta": 99.78}, "sites": [["Bi", "2e", 0.0944, 0.25, 0.3549], ["Bi", "2e", 0.2275, 0.25, 0.8982], ["Bi", "2e", 0.5968, 0.25, 0.3552], ["P", "2e", 0.1687, 0.25, 0.6498], ["S", "2e", 0.0255, 0.25, 0.1279], ["S", "2e", 0.5409, 0.25, 0.124], ["S", "2e", 0.6688, 0.25, 0.6258]], "relaxed_in": "r²SCAN+rVV10", "starting_structure": "a calculated one from the Alexandria database"}, "ground_state": {"method": "r²SCAN+rVV10", "program": "dft", "energy_above_hull_meV_per_atom": 71, "magnetic_order": "none"}, "notes_on_the_results": {"notes": ["Those differ slightly, which adds to the error of any difference between the runs, and can by itself fail a check.", "The numbers that follow are only as calculated, and are too unsure to count as results. The response to a field didn't converge with the k-points of our usual mesh, and no finer one was run.", "Electronic permittivity ε∞, with the ions held: 20.20 along b, and from 11.41 to 16.30 in the plane of a and c, with a mean of 15.97. Well below the gap and above the vibrations, the mean gives a refractive index of 3.996, and the birefringence is 1.116. Light that passes straight through the layers has indices of 4.024 and 4.494, which differ by 0.471.", "Born charges in e, as means over directions, with their range over an element's sites: Bi +4.69 to +7.06, P −5.73, S −6.29 to −3.01.", "Where the gap without exact exchange is narrow or closed, as it is here, HSE06's electronic permittivity can be far off.", "Spin–orbit coupling closes the gap in r²SCAN+rVV10, so these values, which leave it out, may be far off.", "The structure's stability wasn't tested in HSE06. In r²SCAN+rVV10 a vibration at Γ is imaginary, at 38i cm⁻¹.", "The remaining notes are on the crystal's structure and ground state.", "The crystal's relaxation moved far from the starting structure."]}, "run_times": {"this_property": ["HSE06 single point (14 atoms, 24 k-points): 30 s on 16 vCPUs (Intel Xeon).", "HSE06 DFPT permittivity and Born charges with their ground state (14 atoms, 24 k-points): 18 min on 32 vCPUs (Intel Xeon).", "r²SCAN DFPT permittivity and Born charges with their ground state (14 atoms, 24 k-points): 90 s on 16 vCPUs (Intel Xeon).", "r²SCAN DFPT permittivity and Born charges with their ground state (14 atoms, 100 k-points, 384-point k-mesh for the density and further k-points of its own for the field's response): 2.3 min on 16 vCPUs (Intel Xeon).", "Together these used 11 vCPU-hours."]}}